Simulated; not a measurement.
{"formula": "C7H7BrN2O", "space_group": "P-1", "property": "band gap", "method": {"name": "HSE06, without phonons or spin–orbit coupling, but for the values that name the coupling", "program": "dft", "known_error": ""}, "values": {"band_gap_eV": 3.47, "gap_type": "direct", "valence_top_at": "Γ", "conduction_bottom_at": "Γ", "least_direct_gap_eV": 3.47, "band_gap_with_spin_orbit_eV": 3.39}, "structure": {"cell": {"a": 7.115, "b": 7.655, "c": 8.207, "alpha": 66.23, "beta": 66.46, "gamma": 72.45}, "sites": [["C", "2i", 0.1271, 0.3328, 0.3037], ["C", "2i", 0.1711, 0.1795, 0.0685], ["C", "2i", 0.1773, 0.2365, 0.4868], ["C", "2i", 0.2293, 0.0115, 0.0244], ["C", "2i", 0.2594, 0.0068, 0.3484], ["C", "2i", 0.3065, 0.84, 0.1439], ["C", "2i", 0.3237, 0.8348, 0.3082], ["H", "2i", -0.0386, 0.3905, 0.3269], ["H", "2i", 0.1159, 0.3194, 0.9816], ["H", "2i", 0.2168, 0.016, 0.8958], ["H", "2i", 0.2176, 0.4479, 0.2066], ["H", "2i", 0.2901, 0.9318, 0.6124], ["H", "2i", 0.3582, 0.7094, 0.1053], ["H", "2i", 0.3859, 0.7042, 0.402], ["O", "2i", 0.1539, 0.3076, 0.6025], ["N", "2i", 0.188, 0.1732, 0.2285], ["N", "2i", 0.2524, 0.0436, 0.5001], ["Br", "2i", 0.3453, 0.6329, 0.8025]], "relaxed_in": "r²SCAN+rVV10", "starting_structure": "a measured one from the Crystallography Open Database"}, "ground_state": {"method": "r²SCAN+rVV10", "program": "dft", "energy_above_hull_meV_per_atom": 216, "band_gap_eV": 2.67, "magnetic_order": "none"}, "notes_on_the_results": {"notes": ["The gap with spin–orbit coupling is HSE06's, less the 0.08 eV that the coupling takes from the gap in r²SCAN on this structure.", "The remaining notes are on the crystal's structure and ground state.", "Its volume ends 6% smaller than in the measured structure from which it began. The calculation leaves out thermal and zero-point expansion."]}, "run_times": {"this_property": ["HSE06 single point with band energies (36 atoms, 36 k-points, bands at 6 k-points): 21 s on 32 vCPUs (AMD EPYC).", "r²SCAN single point, 2 runs (36 atoms): 8 s (36 k-points) and 12 s (120 k-points) on 16 vCPUs (AMD EPYC).", "r²SCAN single point with band energies, 2 runs (36 atoms, 36 k-points): 6 s (bands at 7 k-points) and 10 s (bands at 124 k-points) on 16 vCPUs (AMD EPYC).", "r²SCAN+SOC single point with band energies (36 atoms, 36 k-points, with a search for the band edges over many further k-points): 21 s on 16 vCPUs (AMD EPYC).", "Together these used 26 vCPU-minutes.", "Of these, the runs added for a study of the band edges with spin–orbit coupling (methods run: r²SCAN, r²SCAN+SOC) used 15 vCPU-minutes.", "A calculation may also rest on runs that weren't added for it."]}}